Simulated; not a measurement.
{"formula": "Na2Ti2Sb2O", "space_group": "I4/mmm", "property": "relaxed structure and ground state", "method": {"name": "PBE0", "program": "dft", "in_general": "The crystal is relaxed with density functional theory in a plane-wave PAW code, using PBE0, a hybrid functional with a quarter of exact exchange, with spin. DFT starts from a learned potential's guess (PET-MAD or PET-OMat) where that lies near the starting structure, and from the starting structure too where the guess goes far. A few collinear magnetic orders are tried wherever a moment survives, and the relaxation keeps the starting symmetry unless such an order lowers it. All this is at 0 K, for perfectly ordered crystals, without zero-point energy, spin–orbit coupling, a Hubbard U or long-range dispersion forces. Here r²SCAN relaxes each crystal first and searches its magnetic orders. PBE0 then relaxes it again on a coarser k-mesh, and its energy is corrected to the usual mesh by the change that r²SCAN shows between the two. In HSE06, where we tested it, that leaves an error of about 2 meV per atom in an insulator, and up to 20 in a metal. Where both functionals give a crystal no moments and a gap of over 0.15 eV, and r²SCAN shows that the coarser mesh displaces its structure, that is corrected in the same way."}, "notes": ["PBE0 began from r²SCAN's result, and ran on a coarser k-mesh. Its energy is corrected to the usual mesh by the change that r²SCAN shows between the two, which in a metal leaves it uncertain by 5 to 20 meV per atom."], "values": {"volume_Å3_per_atom": 20.75, "density_g_per_cm3": 4.59, "band_gap_eV": 0.0, "magnetic_order": "ferromagnetic", "net_spin_moment_μB_per_formula_unit": 2.06, "largest_atomic_spin_moment_μB": 0.76}, "structure": {"cell": {"a": 4.204, "c": 16.437}, "sites": [["Na", "4e", 0, 0, 0.1811], ["Ti", "4c", 0, 0.5, 0], ["Sb", "4e", 0, 0, 0.3797], ["O", "2a", 0, 0, 0]], "relaxed_in": "PBE0", "starting_structure": "a measured one from the Crystallography Open Database", "before_relaxation": {"space_group": "I4/mmm", "cell": {"a": 4.153, "c": 16.56}, "sites": [["Na", "4e", 0, 0, 0.1812], ["Ti", "4c", 0, 0.5, 0], ["Sb", "4e", 0, 0, 0.3785], ["O", "2a", 0, 0, 0]]}}, "measured": ["Measured at an unlisted temperature: a = 4.153 Å and c = 16.560 Å (Ozawa et al., Journal of Solid State Chemistry 153, 275, 2000; COD 1521710). The relaxed volume is 1.7% larger. In the measured cell, the relaxed fractional coordinates put every atom within 0.02 Å of its measured place."], "notes_on_the_results": {"notes": ["Relaxed Na₂Ti₂Sb₂O: space group I4/mmm, 7 atoms in the primitive cell, 20.75 Å³ per atom, 4.59 g/cm³", "Neighbours: Na has 1 O at 2.98 Å and 5 Sb (4 at 3.14 and 1 at 3.26 Å). Ti has 2 O at 2.10 Å (180° apart), 4 Sb at 2.89 Å and 4 Ti at 2.97 Å. Sb has 4 Ti at 2.89 Å and 5 Na (4 at 3.14 and 1 at 3.26 Å). O has 4 Ti at 2.10 Å and 2 Na at 2.98 Å [OTi₄ square]. The shortest Na–Ti distance is 3.64 Å, Na–Na 3.74 Å and Sb–Sb 3.96 Å.", "Formation energy: −1.224 eV per atom, from bcc Na (space group Im-3m), ω-Ti (space group P6/mmm; PBE0 puts this form 12 meV per atom lower than hcp Ti), rhombohedral Sb (space group R-3m) and O₂ molecules.", "Magnetism: undecided, since PBE0 can't rank its best parallel and opposed orders. The results here are for the one that is ferromagnetic, with a net moment of 2.06 μB per formula unit (μ₀M = 0.165 T). The pairs that O bridges at over 140° are Ti–O–Ti at 4.20 Å (180°). The moments within atomic spheres, whose radii are about 0.4 of each atom's shortest bond and so grow with it, are Ti 0.76, Sb −0.08, O −0.05 μB. r²SCAN searched the magnetic orders from nine collinear starts, and its best with opposed spins was then relaxed in PBE0 too. In PBE0 that lies 4.3 meV per Ti above parallel spins, give or take 70 on these k-meshes, which is too little to rank them. In r²SCAN itself, the best order with opposed spins lies 24 meV per Ti below parallel spins.", "The d or f electrons can settle in several states. Started from orbitals that a U had ordered, they end 7 meV per atom lower than from the usual start, before PBE0 moves any atom, and that state is given. The U itself isn't in the result. In a metal so small a difference may come from the coarse k-mesh, so the other state may be the lower.", "r²SCAN had relaxed the crystal to 20.48 Å³ per atom.", "Band gap (PBE0): none, so it is a metal."]}, "run_times": {"this_calculation": ["r²SCAN single point, 12 runs: from 6 s (7 atoms, 243 k-points, light settings) to 21 s (7 atoms, 576 k-points, spin-polarised) on 4 vCPUs, summing to 2.7 min.", "r²SCAN single point, 12 runs (spin-polarised): from 9 s (14 atoms, 144 k-points, light settings) to 48 s (28 atoms, 144 k-points) on 16 vCPUs (AMD EPYC), summing to 3.5 min.", "r²SCAN relaxation, 3 runs (spin-polarised): from 10 s (7 atoms, 243 k-points, 5 steps) to 36 s (28 atoms, 75 k-points, 5 steps) on 16 vCPUs (AMD EPYC), summing to 72 s.", "PBE0 single point, 2 runs (28 atoms, 18 k-points, spin-polarised): 8.7 to 22 min each on 32 vCPUs.", "PBE0 single point, 2 runs (7 atoms, 72 k-points, spin-polarised): 2.0 to 4.4 min each on 16 vCPUs (Intel Xeon).", "PBEsol+U single point, 4 runs (spin-polarised): from 10 s (7 atoms, 25 k-points) to 28 s (28 atoms, 9 k-points) on 4 vCPUs (Intel Xeon), summing to 74 s.", "PBEsol+U search for the lowest filling of the orbitals, 2 runs (spin-polarised, light settings): 22 s (7 atoms, 25 k-points) and 3.0 min (28 atoms, 9 k-points) on 4 vCPUs (Intel Xeon).", "PBE0 relaxation (7 atoms, 72 k-points, spin-polarised, 5 steps): 1.9 min on 16 vCPUs (AMD EPYC).", "PBE0 relaxation (28 atoms, 18 k-points, spin-polarised, 7 steps): 34 min on 32 vCPUs (Intel Xeon).", "Together these used 38 vCPU-hours."]}}